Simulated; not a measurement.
{"formula": "La4ScAg5", "space_group": "P4/mmm", "property": "orbital make-up of the electronic states", "method": {"name": "r²SCAN, with Löwdin's projections of the states", "program": "our DFT code", "known_error": "In our tests on 61 crystals, our DFT code and VASP agreed within 0.05 eV on a centre and 1 point on a share nine times in ten, but another choice of orbitals often changes a share by 10 to 60% of itself, and typically moves a centre by 0.1 eV, or by 0.3 for an early metal's d and 0.7 for a metal's p."}, "notes": ["Our DFT code projects the states on free atoms' orbitals, made orthogonal by Löwdin's method, and our own script averages over energy, so counts and shares are approximate.", "A shell's centre is the mean energy of the middle 80% of its filled states, over all its element's atoms, and its marks are the means around their 10% and 90% points. Its count includes its share of the bonds, so a formally empty shell has one too.", "Energies are from the Fermi level, and states are counted down to −12 eV, or −17 for La 5d and Sc 3d. A shell may have gaps between its marks, so its centre is a mean and needn't be a level. Weight in a distant band can pull a mark far out, and the centre too.", "Densities of states are of both spins, and are converged to about 5%, except beside narrow peaks and in dips. Those at the Fermi level are averaged over about 0.1 eV, so beside a steep edge they take in its tail.", "The rest of the states lies in shells that aren't named, such as most elements' outer s, or in no orbital, as between the atoms. Most metals' empty p shells aren't projected on, so their neighbours' counts and shares take in part of that weight.", "The d shells of La and Sc are wide enough to take in part of the neighbours' states, so their weight in the filled states and at the Fermi level can be too high.", "The f shell of La is empty in the free atom, so its count is mixed in from other states, and its weight in the filled states and at the Fermi level depends much on the projection."], "structure": {"cell": {"a": 3.691, "c": 19.095}, "sites": [["La", "2g", 0, 0, 0.1871], ["La", "2g", 0, 0, 0.3959], ["Sc", "1a", 0, 0, 0], ["Ag", "1d", 0.5, 0.5, 0.5], ["Ag", "2h", 0.5, 0.5, 0.0773], ["Ag", "2h", 0.5, 0.5, 0.2921]], "relaxed_in": "r²SCAN", "starting_structure": "a calculated one from the Alexandria database"}, "values": {"filled_shells": {"La 5d": {"electrons_per_atom": 2.3, "centre_eV": -1.68, "lower_mark_eV": -4.9, "upper_mark_eV": -0.2}, "La 4f": {"electrons_per_atom": 0.1, "centre_eV": -1.49, "lower_mark_eV": -5.2, "upper_mark_eV": -0.1}, "Sc 3d": {"electrons_per_atom": 1.7, "centre_eV": -1.6, "lower_mark_eV": -5.2, "upper_mark_eV": -0.2}, "Ag 4d": {"electrons_per_atom": 9.7, "centre_eV": -5.1, "lower_mark_eV": -5.5, "upper_mark_eV": -4.7}}, "states_at_the_fermi_level_per_eV_per_atom": 0.85, "mean_states_per_eV_per_atom_in_ranges_from_the_fermi_level": {"−1.5 to 0 eV": 0.63, "−0.3 to 0 eV": 0.9, "0 to 0.3 eV": 1.03, "0 to 1.5 eV": 1.3}, "shares_at_the_fermi_level_percent": {"La 5d": 58, "Sc 3d": 13, "La 4f": 6, "Ag 4d": 4, "the rest": 20}, "states_at_the_fermi_level_per_eV_per_atom_of_its_element": {"La 5d": 1.23, "La 4f": 0.12, "Sc 3d": 1.07, "Ag 4d": 0.075}}, "ground_state": {"method": "r²SCAN", "program": "our DFT code", "energy_above_hull_meV_per_atom": 28, "magnetic_order": "none"}, "notes_on_the_results": {"notes": ["Within 1.5 eV of the Fermi level the density of states, per eV and atom and averaged over about 0.1 eV, is highest (2.37) at the upper end of that range. Within 1.5 eV of the Fermi level it is lowest (0.21) at the lower end of that range."]}, "run_times": {"this_property": ["Our DFT code, r²SCAN single point with density of states (10 atoms, 300 k-points, 1,296-point k-mesh for the density of states, spin-polarised): 69 s on 16 vCPUs (AMD EPYC)."]}}